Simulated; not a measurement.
{"step": "(CH3)3CNH2* → (CH3)3CNH* + H*", "covered_by": "F*, 12 in the cell, or 10.7 a nm²", "face": "Mo(110)", "about": "Part of a network of reactions for the thermal atomic layer deposition of Mo on itself. The slab was cut from the crystal at rev-vdW-DF2's lattice (a = 3.149 Å), and is 6.7 Å thick, with its lowest 50% of atoms held. In rev-vdW-DF2's tests of this slab with Cl, CO and an adatom, a finer k-mesh than the energies' moved an energy of adsorption by up to 0.03 eV (1.5%), a wider cell (where the site was the same) by 0.02 eV (0.8%), and more held layers by 0.02 eV (0.9%), where the percentages are of those energies' mean size. ", "method": "Plane-wave PAW DFT in our DFT code. rev-vdW-DF2 made the structures and vibrations, from starts that learned potentials proposed, and r²SCAN+rVV10, optB88-vdW and RPBE are single points on those structures. optB88-vdW is close kin to rev-vdW-DF2, so their agreement shows little. RPBE has no dispersion, so it binds large fragments too weakly, to the slab and to each other. A star marks what is adsorbed. Energies are electronic, with no zero-point energy unless they say so. PET-MAD ran with D3 dispersion. The slab is Mo64, with its lowest 32 atoms held, in a cell of 1.12 nm² by 25 Å, with a dipole correction. Its k-mesh is 2×2 shifted for structures and 3×3 for energies, which are extrapolated from a Gaussian smearing of 0.2 eV. Each energy had a search for lower electronic states. rev-vdW-DF2's also tested for a magnet, and the other methods have spin only where it found one. In a bond or a structure the slab's atoms are marked (s) and the layer's (l), and z is from the slab's highest atom under the layer alone. Atoms count as bonded within 1.22 times the sum of their covalent radii plus 0.1 Å, and hollows of different stacking aren't told apart. Wavenumbers are with the slab held still, so by the reduced mass the stretch of a bond to one of its atoms is too low, by up to about half where that atom is much the lighter. The layer is held still too, so the stretch of a heavy atom's bond to one of its light atoms can be several times too low. The layer's copies are spectators, and whatever the equation names is added to them. Every structure has that same count, which stay whole on the slab but are arranged anew, and its energy is taken against the layer alone, as its own search arranged it, which needn't be the lowest way. What is added can squeeze the spectators into the rest of a small cell, which can cost more than on a wide face at this coverage. Only a metal atom that is added, bare or in a complex, may bond to spectators, and not if one of its ligands is their like. Any other bond to one counts as another species, and so as another step. Whether such a layer would form, or last at a process's temperature, isn't tested here. Each reactant and product is at its lowest found, in a cell of its own with the whole layer.", "the_layer_alone_in_rev-vdW-DF2": {"copies_by_their_bonds": {"F to 3 Mo": 8, "F to 2 Mo": 4}}, "search": "The learned potential PET-MAD began 18 scans and 40 guesses with the bonds half made, tried tops in 112 further arrangements of the spectators, and refined the lowest. DFT tried 3 of its lowest paths, and a lower one may exist. Moves between sites, of the spectators too, are taken to be faster than the step.", "known_errors": ["Against 15 barriers of small molecules on Ru, Rh, Ir and NiAl, derived from measurements (three are those of functionals that match molecular beams, one of them RPBE), the mean absolute error was 0.41 eV (46% of the mean size) in rev-vdW-DF2, 0.50 (55%) in r²SCAN+rVV10, 0.35 (39%) in optB88-vdW and 0.16 (18%) in RPBE. On average rev-vdW-DF2 put the 7 from the gas 0.56 eV (77%) too low, the 5 splittings on the surface 0.29 eV (31%) too low and the 3 recombinations 0.28 eV (22%) too high. In rev-vdW-DF2, 29 differences between them of over 0.2 eV (0.87 on average) were 58% off, and 86% had the right sign. So rev-vdW-DF2 missed our pass mark (0.2 eV and 25%, with differences under 50% off and 85% right in sign). RPBE met it. Trends between faces are barely tested. No measured case had a halogen, a precursor or a large ligand, or was on Mo or a silicide.", "That check is of clean faces. Among spectators only two values were checked, water's binding among O on Ru and CO's barrier to burning among O on Rh (with 0.44 of a layer, against the measured 0.5), and the mean absolute error was 0.18 eV (20% of the mean size) in rev-vdW-DF2, 0.33 (37%) in r²SCAN+rVV10, 0.18 (21%) in optB88-vdW and 0.27 (30%) in RPBE. These are too few for a pass.", "A lower arrangement may exist. A fragment that is no step's reactant has seldom had such a start.", "Of 161 random states and tops on covered faces, a search twice as long from another seed found one lower by over 0.1 eV for 29 (18%), by 1.12 eV at most, and only a higher one for 25. It found one for 1 of the 2 that had none.", "In 14 random cases with no spin in the narrower cells, VASP's r²SCAN+rVV10 gave the saddles' heights over their two ends within 0.008 eV of this program's on average (1.0% of their mean size), and 0.04 eV at worst."], "outcome": "The top is a saddle that was converged on DFT's forces, with a negative curvature along its mode. DFT relaxations from its two sides gave the structures before and after it. Those could stop at 0.05 eV/Å, so either may be a shelf and no true minimum.", "top_above_the_reactants_eV": {"covered": {"rev-vdW-DF2": 1.07, "r²SCAN+rVV10": 1.01, "optB88-vdW": 1.11, "RPBE": 1.36, "range": "0.35 eV, 31% of their mean size (0.10 eV without RPBE)"}, "clean": {"rev-vdW-DF2": 0.67, "r²SCAN+rVV10": 0.68, "optB88-vdW": 0.75, "RPBE": 0.92}}, "top_above_the_free_molecule_eV": {"covered": {"rev-vdW-DF2": -0.49, "signs": "differ, but only by RPBE's"}, "clean": {"rev-vdW-DF2": -0.67, "r²SCAN+rVV10": -0.81, "optB88-vdW": -0.65, "RPBE": 0.56}}, "rise_of_the_top_from_the_clean_face_eV": {"rev-vdW-DF2": 0.18, "optB88-vdW": 0.07, "signs": "agree"}, "rates": {"about": "By transition-state theory, at kT/h over the highest in free energy of the top and the two sides, with no tunnelling, diffusion or count of equivalent paths. Where two fragments meet, a constant is per site, and is to be multiplied by both coverages. The adsorbate's atoms vibrate harmonically on a rigid slab, with imaginary modes and those under 50 cm⁻¹ raised to that, which understates the entropy of what is loosely bound. They leave out the layer's own vibrations and the entropy of its arrangements. The products apart have no energy here, so no rise to them is counted.", "°C": [200, 300, 400], "forward": {"rev-vdW-DF2_zero_point_change_to_the_top_eV": -0.18, "rev-vdW-DF2_prefactor_over_the_top_at_300_°C_per_s": "2.2e+12", "log10_rate_constant_per_s": {"rev-vdW-DF2": [2.8, 4.5, 5.7], "r²SCAN+rVV10": [3.4, 5.0, 6.2], "optB88-vdW": [2.3, 4.1, 5.4], "RPBE": [-0.3, 2.0, 3.6], "range": [3.7, 3.0, 2.6], "range_without_RPBE": [1.1, 0.9, 0.8]}}, "from_the_gas": {"about": "Of an ideal gas that is trapped at every collision, and then either leaves or takes this step, on 15 sites a nm². It assumes a free way to where the path begins, which may be a ready hole in the layer, so the real chance may be orders of magnitude lower.", "collisions_per_site_and_s_at_10_Pa": [9400.0, 8600.0, 7900.0], "log10_chance_per_collision_if_the_way_in_is_free": {"rev-vdW-DF2": [0.0, -0.3, -0.7], "r²SCAN+rVV10": [0.0, -0.1, -0.3], "optB88-vdW": [0.0, -0.1, -0.3], "RPBE": [-12.5, -11.1, -10.1], "range": [12.5, 11.0, 9.8], "range_without_RPBE": [0.0, 0.2, 0.4]}}}, "in_rev-vdW-DF2": {"apart": {"(CH3)3CNH2*": "N to 1 Mo", "H*": "H to 3 Mo"}, "along_the_path": {"before": {"eV_against_the_top_on_the_structures_mesh": -1.11, "parting_N14–H15_Å": 1.03, "bonded": "N to 1 Mo"}, "top": {"eV_against_the_top_on_the_structures_mesh": 0.0, "parting_N14–H15_Å": 1.45, "bonded": "N to 2 Mo; H to 1 Mo"}, "after": {"eV_against_the_top_on_the_structures_mesh": -1.32, "parting_N14–H15_Å": 2.65, "bonded": "N to 2 Mo; H to 2 Mo"}}, "at_the_top": {"bonds_to_the_slab_Å": {"N14–Mo(s)": [2.29, 2.3], "H15–Mo(s)": [1.81]}, "own_bonds_Å": {"C1–C5": 1.53, "C5–C6": 1.54, "C5–C10": 1.52, "C5–N14": 1.55}, "bader_charge_e": -0.13, "bader_charges_e": {"C1": 0.03, "C5": 0.27, "C6": 0.01, "C10": 0.01, "N14": -0.99}, "work_function_eV": {"the_layer_alone": 5.59, "with_it": 4.87}, "wavenumbers_cm-1": "1233i 68 71 97 175 194 224 237 284 303 360 371 436 469 520 569 708 811 903 915 936 978 1009 1019 1146 1174 1214 1343 1358 1360 1388 1421 1423 1429 1449 1455 1462 1712 2933 2951 2958 2998 3010 3014 3022 3051 3063 3284", "to_the_nearest_spectators_Å": ["H16–F(l) 2.25", "H11–F(l) 2.25", "H13–F(l) 2.33"], "structure_Å": "C1 0.00 0.00 3.97; H2 0.32 -1.05 3.94; H3 -0.10 0.29 5.02; H4 0.78 0.61 3.51; C5 -1.35 0.20 3.28; C6 -2.44 -0.59 4.03; H7 -2.52 -0.21 5.06; H8 -3.42 -0.48 3.55; H9 -2.20 -1.66 4.08; C10 -1.74 1.67 3.24; H11 -1.00 2.29 2.73; H12 -1.82 2.04 4.27; H13 -2.73 1.81 2.77; N14 -1.26 -0.43 1.87; H15 -2.69 -0.34 1.63; H16 -1.26 -1.44 2.10; Mo(s) 0.33 -0.33 0.22; Mo(s) -2.34 -0.13 -0.13; F(l) -2.87 -2.92 1.57; F(l) 0.68 1.74 1.34; F(l) -4.67 2.11 1.53"}}, "doubts": ["The barrier to getting through the layer from the gas has no estimate here, and may be what limits this step."], "run_times": ["a search for a fragment's layers with the learned potential PET-MAD (90 atoms): 5,253 s on 16 vCPUs (AMD EPYC).", "anneals by molecular dynamics, and relaxations with a learned potential, and not DFT (76 atoms): 202 s on one shared H100.", "relaxations with a learned potential, and not DFT (76 atoms): 2 s on one shared H100.", "rev-vdW-DF2 relaxation of a slab in our DFT code, 5 runs (76 atoms): 44 to 90 s each on 16 vCPUs (AMD EPYC, Intel Xeon).", "rev-vdW-DF2 single point on a slab in our DFT code, with a search for lower electronic states, 4 runs (76 to 92 atoms): 30 to 517 s each on 16 vCPUs (AMD EPYC, Intel Xeon).", "a search for a fragment's poses with the learned potential PET-MAD (80 atoms): 191 s on 16 vCPUs (AMD EPYC).", "a search for a step's saddles with the learned potential PET-MAD, 2 runs (80 to 92 atoms): 655 to 1,366 s each on 16 vCPUs (AMD EPYC).", "a search for a fragment's poses among spectators with the learned potential PET-MAD (92 atoms): 621 s on 16 vCPUs (Intel Xeon).", "rev-vdW-DF2 search for a saddle and its ends in our DFT code, with the learned potential PET-MAD choosing the steps (92 atoms): 1,320 s on 16 vCPUs (AMD EPYC).", "r²SCAN+rVV10 single point on a slab in our DFT code, with a search for lower electronic states, 2 runs (76 to 92 atoms): 131 to 154 s each on 16 vCPUs (AMD EPYC).", "optB88-vdW single point on a slab in our DFT code, with a search for lower electronic states, 2 runs (76 to 92 atoms): 52 to 94 s each on 16 vCPUs (AMD EPYC, Intel Xeon).", "RPBE single point on a slab in our DFT code, with a search for lower electronic states, 2 runs (76 to 92 atoms): 54 to 64 s each on 16 vCPUs (AMD EPYC).", "rev-vdW-DF2 force constants of an adsorbate by finite differences in our DFT code, 3 runs (92 atoms): 537 to 680 s each on 16 vCPUs (AMD EPYC)."]}